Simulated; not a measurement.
{"formula": "TlNCl", "space_group": "Immm", "property": "effective masses", "method": {"name": "r²SCAN+rVV10 without spin–orbit coupling or phonons, as the bare bands' conductivity masses, averaged over each edge's carriers at 300 K", "program": "The DFT code and BoltzTraP2 26.3.1", "known_error": "In our tests against HSE06 with spin–orbit coupling, r²SCAN's mean masses were 8% off for the electrons of 12 semiconductors and 13% off for the holes of nine, which were mostly too light."}, "notes": ["The layers lie in the ab plane.", "A carrier's mass is the harmonic mean over directions.", "The distance to the next band is the least at one k-point, among the states within 0.1 eV of the edge.", "Spin–orbit coupling on its heavy atoms can change the masses markedly.", "Values are capped at 50 mₑ. A heavier mass is only rough, and the interpolation's noise can make it far too light.", "Coordinates of k are in the reciprocal axes of the conventional cell.", "The remaining notes are on the crystal's structure and ground state.", "Without spin–orbit coupling, the gap in r²SCAN+rVV10 of a halide of Tl or Pb is typically about 10% too narrow."], "values": {"electron_mass_mₑ": 2.0, "electron_masses_by_direction_mₑ": {"along b": 1.3, "along a": 1.3, "along c": "over 50"}, "electron_mass_within_layers_mₑ": 1.3, "electron_density_of_states_mass_mₑ": 3.2, "effective_density_of_conduction_states_at_300_K_per_cm3": 1.5e+20, "conduction_bottom_at": "zone-boundary point k = (0.5, 0.5, 0)", "distance_to_the_next_conduction_band_eV": 0.16, "hole_mass_mₑ": 1.1, "hole_masses_by_direction_mₑ": {"along a": 0.73, "along b": 0.81, "along c": "over 50"}, "hole_mass_within_layers_mₑ": 0.77, "hole_density_of_states_mass_mₑ": 3.6, "effective_density_of_valence_states_at_300_K_per_cm3": 1.7e+20, "valence_top_at": "near k = (0, 0.44, 0.83)", "distance_to_the_next_valence_band_eV": 0.0}, "structure": {"cell": {"a": 4.192, "b": 4.444, "c": 18.12}, "sites": [["Tl", "4i", 0, 0, 0.3494], ["N", "4g", 0, 0.1231, 0], ["Cl", "4i", 0, 0, 0.1889]], "relaxed_in": "r²SCAN+rVV10", "starting_structure": "a calculated one from the Open Quantum Materials Database"}, "ground_state": {"method": "r²SCAN+rVV10", "program": "dft", "energy_above_hull_meV_per_atom": 48, "magnetic_order": "none"}, "notes_on_the_results": {"notes": ["Electrons, whose edge lies at the zone-boundary point k = (0.5, 0.5, 0): 1.28 mₑ along b, 1.34 along a and 440 along c, with a harmonic mean of 1.96. Within the layers the mass runs from 1.28 mₑ along b to 1.34 along a, with a harmonic mean of 1.31. Their density-of-states mass, with all bands and valleys, is 3.22 mₑ. At the edge's own wavevector, the next band lies 0.28 eV higher. Among the states within 0.1 eV of the edge, that vertical distance falls to about 0.16 eV.", "Holes, whose edge lies at a point near k = (0, 0.44, 0.83): 0.73 mₑ along a, 0.81 along b and 120 along c, with a harmonic mean of 1.15. Within the layers the mass runs from 0.73 mₑ along a to 0.81 along b, with a harmonic mean of 0.77. Their density-of-states mass, with all bands and valleys, is 3.56 mₑ. At the edge's own wavevector, the next band lies 0.10 eV lower. Among the states within 0.1 eV of the edge, that vertical distance falls to zero.", "The remaining notes are on the crystal's structure and ground state.", "The crystal's relaxation began in space group C2/m with 6 atoms in the primitive cell, and ended within 0.03 Å of the higher symmetry of space group Immm."]}, "run_times": {"this_property": ["r²SCAN+rVV10 single point with band energies, 2 runs (6 atoms, 60 k-points): 5 s (bands at 1 k-point) and 9 s (bands at 94 k-points) on 4 vCPUs (Intel Xeon).", "r²SCAN+rVV10 single point with band energies, 4 runs (6 atoms, 60 k-points): from 9 s (bands at 279 k-points) to 15 s (bands at 320 k-points) on 16 vCPUs (Intel Xeon), summing to 45 s.", "BoltzTraP2, band interpolation and Boltzmann transport (6 atoms, 4 bands, 593 irreducible k-points): 6 s on 4 vCPUs (Intel Xeon).", "Together these used 13 vCPU-minutes."]}}